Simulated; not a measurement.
{"formula": "Ti6Ir5Zn", "space_group": "C2/m", "property": "optical response and colour of a metal", "method": {"name": "r²SCAN", "program": "dft", "known_error": "In our tests on 21 metals, its reflectance near 633 nm missed the measured one by 4 percentage points in the median, but by 19 to 28 in copper, TiN and AuAl₂, and in an earlier test by 38 in VN."}, "notes": ["The spectrum is that of independent particles, without local fields or spin–orbit coupling. The free electrons' damping isn't calculated, but taken as 0.1 eV. The transitions between bands are smeared by 0.1 eV, and their lifetimes, which would smooth peaks and dips, are left out.", "A reflectance is a flat surface's at normal incidence, and the colour is that of its mirror reflection in daylight. They and ε are means over polarisations. The film is free-standing and has that mean ε, and the sunlight is AM1.5G. The sphere is far smaller than the wavelength, and a value for a range is a mean over photon energy. The dip is the lowest clear local minimum from 390 to 750 nm, and its place is only rough.", "The lowest plasmon is taken as the first energy at which ε₁ rises through zero with an ε₂ under 2, or under 5 if that zero is sharp. The strongest peak of energy loss can lie far higher. Over 8 eV ε₁ often grazes zero, so the plasmon can be many eV wide, and another zero could have counted. Its energy hasn't been tested against measurement."], "values": {"unscreened_plasma_energy_of_free_electrons_eV": 2.56, "least_unscreened_plasma_energy_over_polarisations_eV": 1.97, "polarisation_of_plasmon_and_onset": "in the direction in which the crystal conducts best", "lowest_plasmon_eV": 14.01, "interband_onset_eV": null, "reflectance_percent": {"450 nm": 51, "550 nm": 53, "633 nm": 57, "650 nm": 57}, "permittivity_at_633_nm": {"ε1": 5.4, "ε2": 28}, "dip_in_reflectance": {"wavelength_nm": 480, "reflectance_percent": 50}, "interband_ε2": {"0.5 eV": 28, "0.75 eV": 32, "1 eV": 36, "1.25 eV": 41, "1.5 eV": 38, "2 eV": 28, "3 eV": 23, "5 eV": 14}, "colour_CIELAB": {"L*": 78, "a*": 2, "b*": 3, "C*": 4}, "sunlight_absorbed_by_an_opaque_piece_percent": 43, "daylight_through_a_10_nm_film_percent": 18, "width_of_hyperbolic_range_eV": 0.0, "absorption_of_a_small_sphere_in_water_um2_per_um3": {"400 to 700 nm": 9.6, "700 to 1350 nm": 3.0}, "mean_interband_ε2_from_800_to_2500_nm": 36}, "structure": {"cell": {"a": 13.833, "b": 5.897, "c": 4.518, "beta": 103.33}, "sites": [["Ti", "4g", 0, 0.2518, 0], ["Ti", "8j", 0.1731, 0.2487, 0.6389], ["Ir", "2c", 0, 0, 0.5], ["Ir", "4i", 0.1586, 0, 0.1226], ["Ir", "4i", 0.3437, 0, 0.8937], ["Zn", "2d", 0, 0.5, 0.5]], "relaxed_in": "r²SCAN", "starting_structure": "a calculated one from the Alexandria database"}, "ground_state": {"method": "r²SCAN", "program": "dft", "energy_above_hull_meV_per_atom": 3, "magnetic_order": "none"}, "notes_on_the_results": {"notes": ["The free electrons' plasma energy is 2.56 eV (3.0 along b, 2.6 at 6° from c and 2.0 nearly perpendicular to the bc plane). The plasmon is given for light polarised in the direction in which the crystal conducts best. That polarisation's ε₁ first rises through zero at 0.56 eV, but with an ε₂ of 28 that is too damped to count as a plasmon. The lowest zero that is sharp, or has little loss, is the plasmon at 14.01 eV.", "Up to 8 eV, the mean ε₂ of the transitions between bands has a local peak of 41 at 1.3 eV. For light polarised in the direction in which the crystal conducts best, the ε₂ of the transitions between bands is already over 1 at 0.3 eV, the lowest energy that is looked at, so no onset is given. A clear window, in which it stays under 1 just above the plasmon, is looked for only where the plasmon lies under 5 eV.", "The absorption of a small sphere of it in water has no strong, clear peak between 0.5 and 5 eV, but rises to 38 μm² per μm³ by 5 eV. The sphere's plasmon needs ε₁ near −3.5 and a small ε₂.", "From 3.24 eV to 3.89 eV, ε₁ is negative for one polarisation and positive for another, and that is the widest of several such stretches. But to count as hyperbolic it has to be larger in size than ε₂ in both, and no such range is 0.05 eV wide. Within that stretch it comes nearest at 3.76 eV, where ε is −2.1 + 20i at 21° from a and 2.6 + 23i at 35° from c."]}, "run_times": {"this_property": ["r²SCAN single point with independent-particle optics (12 atoms, 384 k-points, 196 bands, k·p interpolation between the k-points): 1.8 min on 16 vCPUs (AMD EPYC)."]}}